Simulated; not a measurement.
{"formula": "AgGaSiS4", "space_group": "I-4", "property": "point defect", "of": {"defect": "Ga on Ag's site"}, "method": {"name": "HSE06 supercell at one k-point, with the atoms held where r²SCAN left them after a search in PBEsol, and corrected for its size", "program": "VASP 6.6.1, with our DFT code for the band gap and the permittivities, and pydefect 0.10.1 for the correction"}, "notes": ["Charges from +2 to −4 were calculated, in a supercell of 56 atoms whose images lie 11.5 Å apart. There, at one mean-value k-point, away from Γ, VASP relaxed 26 defect structures with PBEsol, and then, with r²SCAN, the best at each charge that the defect held. A relaxation stops, often at its first step in the second functional, once it is predicted to gain under 4 meV more in the first or 8 meV in the second, and that gain is counted. One that runs out of steps may have up to 50 meV left. The size correction (after Kumagai and Oba) uses a static permittivity of 8.1 to 8.2 by axis.", "Only the nearest neighbours are listed, so longer bonds may be left out.", "The remaining notes are on the crystal's structure and ground state.", "r²SCAN puts Cu's and Ag's filled d levels too high, so such a compound's gap is typically 0.6 to 1.1 eV too narrow, and can close."], "caution": "Some of these results are doubtful; see the notes after them.", "structure": {"cell": {"a": 5.735, "c": 9.425}, "sites": [["Ag", "2a", 0, 0, 0], ["Ga", "2b", 0, 0, 0.5], ["Si", "2c", 0, 0.5, 0.25], ["S", "8g", 0.2093, 0.253, 0.3617]], "relaxed_in": "r²SCAN", "starting_structure": "a calculated one from the Alexandria database"}, "values": {"host_band_gap_eV": 3.56, "stable_charges": [2, 1, 0, -2], "transition_levels": [{"charges": "+2/+1", "above_valence_band_eV": 1.62, "below_conduction_band_eV": 1.93}, {"charges": "+1/0", "above_valence_band_eV": 1.72, "below_conduction_band_eV": 1.83}, {"charges": "0/-2", "above_valence_band_eV": 3.19, "below_conduction_band_eV": 0.37}]}, "ground_state": {"method": "r²SCAN", "program": "our DFT code", "energy_above_hull_meV_per_atom": 0, "magnetic_order": "none"}, "notes_on_the_results": {"notes": ["VASP then ran HSE06 on seven of the defect's structures and on the perfect cell, with the atoms held. Those are the states that were stable in r²SCAN or might become so, and the hybrid hasn't tested any other charge. The valence-band top is the perfect cell's highest level, moved by r²SCAN's step from its k-point to the true top, and the gap of 3.6 eV is HSE06's by our DFT code.", "As the Fermi level rises through the gap, the defect's charge goes from +2 to +1, then 0, then −2. (+2/+1) lies 1.62 eV above the valence-band top and 1.93 eV below the conduction-band bottom. (+1/0) lies 1.72 eV above the valence-band top and 1.83 eV below the conduction-band bottom. (0/−2) lies 3.19 eV above the valence-band top and 0.37 eV below the conduction-band bottom. It takes more than one electron at once (negative U), and there the charge −1 lies 0.62 eV higher.", "Counting from the valence-band top, the study from r²SCAN's energies, in the same gap, has (+2/+1) at 1.58 eV; (+1/0) at 1.78 eV; (0/−2) at 3.14 eV.", "At a charge of +2, it has 4 S at 2.36 Å, where Ag had 4 S at 2.55 Å. At a charge of +1, with one unpaired electron and 43% of the atoms' spin on one Ga, it has 4 S at 2.55 Å, where Ag had 4 S at 2.55 Å. At a charge of 0, it has 4 S at 2.70 to 2.83 Å, where Ag had 4 S at 2.55 Å, and lies 0.4 Å off the site. At a charge of −2, it has 2 S at 2.40 to 2.72 Å, where Ag had 4 S at 2.55 Å (of which 3 S are now 2.96 to 4.16 Å away), and lies 1.9 Å off the site, and one Ga atom has moved 1.8 Å away from the defect's site.", "At a charge of −2 and −4 at least one starting structure didn't settle, or rearranged the whole cell, and is left out.", "The charge +1 is stable by only 0.05 eV, which is within this method's error, so it may not be stable at all. HSE06 often makes so wide a gap too narrow, by a few tenths of an eV or, in the widest, by over 2 eV, so levels may lie further from one edge or both than is given, and one just inside the true gap may be missed."], "on_the_method": {"known_error": "This sort of defect wasn't checked systematically, but donors' levels deeper than 0.1 eV were 0.3 eV from measured ones on average, and anion vacancies' 0.5 eV."}}, "run_times": {"this_property": ["Our DFT code, r²SCAN single point (7 atoms, 4×4×4 k-mesh): 6 s on 4 vCPUs (AMD EPYC).", "Our DFT code, HSE06 single point with band energies (7 atoms, 4×4×4 k-mesh, bands at 3 k-points): 27 s on 16 vCPUs (AMD EPYC).", "Our DFT code, r²SCAN single point with band energies (7 atoms, 5×5×5 k-mesh, bands at 4 k-points): 7 s on 4 vCPUs (AMD EPYC).", "Our DFT code, r²SCAN DFPT Γ-point phonons, permittivity and Born charges with their ground state (7 atoms, 4×4×4 k-mesh, further k-points of its own for the field's response): 15 s on 16 vCPUs (AMD EPYC).", "pydefect, finite-size charge corrections, 32 runs: 2 to 3 s each on 4 vCPUs, summing to 65 s.", "Its runs, timed or not, include those on the perfect crystal, and the semilocal search for the defect's structures."]}}